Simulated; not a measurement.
{"formula": "Ca2RhSbO6", "space_group": "P2_1/c", "property": "refractive index and optical absorption", "method": {"name": "r²SCAN by independent particles, moved to HSE06's gap, without excitons, local fields, phonons or spin–orbit coupling", "program": "dft"}, "notes": ["If this gap lies between the filled and the empty d levels of Rh, excitations within that shell can absorb light far below it.", "The onsets share the error of HSE06's gap. In our tests on 13 compounds of Ru, Rh or Os without moments, to which it gave under 2.3 eV, HSE06's gap was always wider than the measured one, by 0.35 eV on average.", "The remaining notes are on the crystal's structure and ground state.", "In our tests on compounds of Rh, Ir, Pd, Pt or Au with oxygen or a halogen, the gap in r²SCAN was typically 30 to 50% narrower than HSE06's, which may itself be too wide."], "caution": "Some of these results are doubtful; see the notes after them.", "structure": {"cell": {"a": 5.426, "b": 5.597, "c": 9.377, "beta": 124.48}, "sites": [["Ca", "4e", 0.2317, 0.0582, 0.7482], ["Rh", "2a", 0, 0, 0], ["Sb", "2d", 0.5, 0, 0.5], ["O", "4e", 0.1517, 0.1952, 0.4496], ["O", "4e", 0.2524, 0.7076, 0.445], ["O", "4e", 0.3572, 0.0344, 0.2539]], "relaxed_in": "r²SCAN", "starting_structure": "a calculated one from the Alexandria database"}, "values": {"refractive_index_at_long_wavelengths": 2.22, "electronic_permittivity": 4.91, "refractive_index_at_589_nm": 2.34, "refractive_index_at_589_nm_by_polarisation": {"at 3° from a": 2.33, "nearly perpendicular to the ab plane": 2.34, "along b": 2.36}, "birefringence_at_long_wavelengths": 0.018, "birefringence_at_589_nm": 0.029, "abbe_number": null, "onset_of_direct_absorption_at_1_per_μm_eV": 2.75, "onset_above_band_gap_eV": 0.2, "onset_of_direct_absorption_at_10_per_μm_eV": 3.22, "direct_absorption_at_589_nm_per_μm": 0, "efficiency_of_an_ideal_solar_cell_0.5_μm_thick_by_direct_absorption_percent": 7.8}, "ground_state": {"method": "r²SCAN", "program": "dft", "energy_above_hull_meV_per_atom": 26, "magnetic_order": "none"}, "notes_on_the_results": {"notes": ["The shift to HSE06's gap, of 1.29 eV, is probably set by d or f levels. It would then be false for the other transitions, and this spectrum far from the real one.", "Every transition is moved up by 1.29 eV, which makes the least direct gap 2.56 eV, as in HSE06. That is also its band gap, to within 0.02 eV.", "The transition across r²SCAN's least direct gap, at Γ, is forbidden or nearly so: its Kane energy 2|p|²/m is under 0.01 eV. No transition at that point up to 3.0 eV higher has a mean Kane energy of 1 eV.", "Some polarisation reaches 1 per μm at 2.70 eV, and at 2.91 eV all of them do, a spread of 0.21 eV. The first polarisation lies nearly perpendicular to the ab plane and the last at 4° from a, 90° apart.", "Up to 10 eV, the mean ε₂, smoothed, has peaks of 4.2 at 3.5 eV, 5.6 at 5.9 eV and 4.2 at 6.9 eV.", "The mean index rises by 0.1412 from 656 to 486 nm, for an Abbe number of 9.5, which doesn't count, since the crystal absorbs at or near those wavelengths.", "Sunlight (AM1.5G) offers 5.7 mA/cm² above the band gap of 2.54 eV, of which a film 500 nm thick on a mirror, with no reflection at its front, absorbs 3.8. With only the radiative loss of a perfect absorber with that gap, a film's efficiency would be 7.8%. That is as uncertain as the absorption near the edge.", "The shift exceeds the gap that it corrects, so the strength of the absorption near the edge is uncertain. If p, d or f levels of Sb form a band edge, spin–orbit coupling mixes them, which can brighten a weak or forbidden transition, though not one that parity forbids, and can shrink the spread between polarisations.", "Spin–orbit coupling, which is left out, narrows the least direct gap by 0.05 eV, and may move the onsets by as much."], "on_the_method": {"known_error": "In our test on pyrite, in which so large a shift was set by d levels, this method put the edge of absorption over 1 eV too high."}}, "run_times": {"this_property": ["HSE06 single point (20 atoms, 64 k-points): 30 s on 16 vCPUs (AMD EPYC).", "r²SCAN single point with independent-particle optics, 2 runs (20 atoms, 72 k-points): 24 s (1 k-point for the optics, 56 empty bands) and 12 min (84 empty bands) on 4 vCPUs (AMD EPYC).", "Together these used 59 vCPU-minutes."]}}